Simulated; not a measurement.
{"formula": "Mg2CoIn8", "space_group": "P4/mmm", "property": "relaxed structure and formation energy", "method": {"name": "r²SCAN", "program": "dft", "known_error": "On magnetic metals in our tests, it missed measured formation enthalpies by 0.08 eV per atom and volumes by 2% on average. Its competing phases and elements may have used any of our builds. Put on one zero, their energies agreed within 0.13 meV per atom in nine of ten, but about one magnetic run in fifty ended in another state."}, "notes": ["A learned potential took the relaxation's first steps, and DFT finished it. No distortion of lower symmetry was looked for, except any that an order of spins or orbitals brings, so the crystal may be unstable against one.", "The hull is built from a list of measured and predicted phases of these elements, in the same method. Most of those were relaxed by a learned potential and then loosely by DFT, which in a few left the potential's cell as it was.", "In our tests the cohesive energies of 22 transition metals missed by 0.4 eV per atom on average, and a compound carries its elements' errors in proportion.", "The states at the Fermi level are averaged over about 0.1 eV.", "A label such as In1 counts that element's sites, in the structure's order.", "The formation energy is relative to hcp Mg, ferromagnetic fcc Co (lower in r²SCAN than its usual form) and tetragonal In.", "Our list of phases has no other structure of this formula, so none was compared.", "r²SCAN puts the magnetic metals Cr, Fe and Co too low in energy beside many of their compounds, so one that has been made can seem unstable, most of all where that element is among its competing phases. In our tests, the formation energies of CoSb, Co₂P, Zr₂Co, HfCo₂, FeGe, FeSi and Cr₃Si lay about 0.1 to 0.2 eV per atom above measured ones, but those of Pt's alloys with Cr or Fe (CrPt₃, FePt, FePt₃ and Fe₃Pt) lay about as far below.", "r²SCAN can give a metal moments that are too large, or that the real one lacks, and can choose the wrong order."], "values": {"formation_energy_eV_per_atom": -0.016, "energy_above_hull_meV_per_atom": 50, "cohesive_energy_eV_per_atom": 2.5, "band_gap_eV": 0.0, "states_at_fermi_level_per_eV_per_atom": 0.4, "unenhanced_sommerfeld_coefficient_mJ_per_K2_per_mol_of_atoms": 0.94, "density_g_per_cm3": 6.82, "volume_Å3_per_atom": 22.72, "magnetic_order": "antiferromagnetic", "kind_of_order_is_decided_in_this_method": true, "net_moment_μB_per_formula_unit": 0.0, "dimensions_of_bonding": 3, "is_polar": false, "nearest_neighbours_Å": {"Co–In": 2.69, "In–In": 2.99, "Mg–In": 3.16}, "neighbours": {"Mg": "12 In (4 at 3.16, 4 at 3.23 and 4 at 3.29 Å) [cuboctahedron]", "Co": "8 In at 2.69 Å [cube]", "In1": "8 In (4 at 3.16 and 4 at 3.30 Å) and 4 Mg at 3.29 Å [cuboctahedron]", "In2": "4 Mg at 3.16 Å and 8 In (4 at 3.22 and 4 at 3.30 Å) [cuboctahedron]", "In3": "2 Co at 2.69 Å (112° apart), 7 In (1 at 2.99, 4 at 3.16 and 2 at 3.22 Å) and 2 Mg at 3.23 Å"}, "shortest_distances_of_other_pairs_Å": {"Mg–Co": 3.83}, "lowest_mixture_of_other_formulas": [{"formula": "Mg2In5", "space_group": "P4/mbm", "share_of_atoms": 0.477, "formation_energy_eV_per_atom": -0.096, "structure_is_by_analogy": true}, {"formula": "MgCo2In5", "space_group": "P4_2/m", "share_of_atoms": 0.364, "formation_energy_eV_per_atom": -0.057, "structure_is_by_analogy": true}, {"formula": "In", "share_of_atoms": 0.159}], "energy_above_that_mixture_meV_per_atom": 50}, "structure": {"cell": {"a": 4.475, "c": 12.478}, "sites": [["Mg", "2g", 0, 0, 0.3067], ["Co", "1a", 0, 0, 0], ["In", "2e", 0, 0.5, 0.5], ["In", "2h", 0.5, 0.5, 0.3059], ["In", "4i", 0, 0.5, 0.1198]], "relaxed_in": "r²SCAN", "before_relaxation": {"source": "a calculated one from the Alexandria database", "space_group": "P4/mmm", "cell": {"a": 4.533, "c": 12.555}, "sites": [["Mg", "2g", 0, 0, 0.3073], ["Co", "1a", 0, 0, 0], ["In", "2e", 0, 0.5, 0.5], ["In", "2h", 0.5, 0.5, 0.3049], ["In", "4i", 0, 0.5, 0.1186]]}}, "run_times": {"relaxation_and_ground_state": ["The learned potential PET-OMat, first guess at the structure, which DFT may not use (11 atoms): 9 s on 4 vCPUs (Intel Xeon).", "r²SCAN single point, 3 runs (11 atoms): from 11 s (36 k-points, spin-polarised) to 21 s (128 k-points, spin-polarised, light settings) on 4 vCPUs (AMD EPYC), summing to 45 s.", "r²SCAN single point, 5 runs (22 atoms, 64 k-points, spin-polarised, light settings): 10 to 14 s each on 16 vCPUs (AMD EPYC), summing to 58 s.", "r²SCAN relaxation, 10 runs: from 5 s (11 atoms, 144 k-points, 4 steps) to 34 s (22 atoms, 72 k-points, spin-polarised, 5 steps) on 16 vCPUs (AMD EPYC), summing to 3.7 min.", "r²SCAN single point with band energies (22 atoms, 192 k-points, bands at 70 k-points, spin-polarised): 49 s on 16 vCPUs (AMD EPYC).", "Together these used 92 vCPU-minutes."]}}